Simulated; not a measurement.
{"formula": "C16H6CoN10", "space_group": "P2_1/c", "property": "band gap and magnetic moments under pressure", "method": {"name": "r²SCAN+rVV10, from cells of slightly less and more volume with the shape and atoms relaxed, at 0 K", "program": "dft", "known_error": "In our tests of r²SCAN on nine mostly stiff crystals without moments, the gap's dE/d ln V was on average 1.0 eV from the measured one and its dE/dP 7 meV per GPa, though a soft crystal's error per GPa can be many times that, and those tests say nothing of a magnet's slopes."}, "notes": ["Its molecules, chains or layers are only weakly bound to one another, so the modulus, and any slope per GPa, is rough.", "The remaining notes are on the crystal's structure and ground state.", "Without a U, the gap in r²SCAN+rVV10 of a compound with moments on an open d shell can be several times too narrow.", "r²SCAN+rVV10 can choose the wrong magnetic order, or give one to a crystal that really has none."], "caution": "Some of these results are doubtful; see the notes after them.", "structure": {"cell": {"a": 7.39, "b": 11.33, "c": 10.795, "beta": 115.68}, "sites": [["Co", "2a", 0, 0, 0], ["C", "4e", 0.0431, 0.2356, 0.4142], ["C", "4e", 0.0889, 0.1191, 0.4008], ["C", "4e", 0.1071, 0.0311, 0.512], ["C", "4e", 0.1324, 0.0852, 0.2939], ["C", "4e", 0.1888, 0.0899, 0.6464], ["C", "4e", 0.2454, 0.5637, 1.0186], ["C", "4e", 0.347, 0.6065, 0.4289], ["C", "4e", 0.4673, 0.6656, 0.3731], ["N", "4e", 0.0077, 0.1673, 0.9307], ["N", "4e", 0.1658, 0.0552, 0.2025], ["N", "4e", 0.2553, 0.1409, 0.749], ["N", "4e", 0.2505, 0.5582, 0.4727], ["N", "4e", 0.3552, 0.637, 1.0217], ["H", "4e", 0.3772, 0.7312, 0.2973], ["H", "4e", 0.4096, 0.2102, 0.0433], ["H", "4e", 0.4711, 0.1021, 0.1744]], "relaxed_in": "r²SCAN+rVV10", "starting_structure": "a measured one from the Crystallography Open Database"}, "values": {"gap_slope_with_pressure_meV_per_GPa": 13.9, "gap_slope_with_log_volume_eV": -0.17, "least_direct_gap_slope_with_log_volume_eV": -0.27, "log_moment_slope_with_log_volume": 0.0, "hydrostatic_bulk_modulus_GPa": 12.0}, "ground_state": {"method": "r²SCAN+rVV10", "program": "dft", "energy_above_hull_meV_per_atom": 440, "band_gap_eV": 1.33, "magnetic_order": "antiferromagnetic"}, "notes_on_the_results": {"notes": ["With 2% less and more volume (steps of 0.02 in ln V), and the shape and atoms relaxed, in the same magnetic order, the pressure changes by +0.27 and −0.21 GPa, which is a bulk modulus of 12.0 GPa. Each 1% of volume changes a by 0.35%, b by 0.12% and c by 0.19%, and the angles too.", "The r²SCAN+rVV10 gap changes by +3 meV when squeezed and by −4 meV when stretched, so dE/d ln V is −0.17 eV and dE/dP is 13.9 meV per GPa.", "The least direct gap changes by +5 meV when squeezed and by −6 meV when stretched, so its dE/d ln V is −0.27 eV and its dE/dP is 22.1 meV per GPa.", "The integral of the spin density's size, which is 0.10 μB per atom, changes by −0.01% when squeezed and by +0.01% when stretched, so d ln m/d ln V is 0.00.", "A slope of under 1 eV in the volume is within the method's error, so even its sign is unsure.", "The remaining notes are on the crystal's structure and ground state.", "Its volume ends 12% smaller than in the measured structure from which it began. The calculation leaves out thermal and zero-point expansion."]}, "run_times": {"this_property": ["r²SCAN+rVV10 relaxation in a fixed cell, 7 runs (66 atoms, 48 k-points, spin-polarised): from 2.4 min (4 steps) to 6.6 min (8 steps) on 16 vCPUs (AMD EPYC), summing to 27 min.", "r²SCAN+rVV10 single point with band energies, 3 runs (66 atoms, 48 k-points, spin-polarised): from 69 s to 97 s (both of those: bands at 30 k-points) on 16 vCPUs (AMD EPYC), summing to 4.0 min.", "Together these used 8.4 vCPU-hours."]}}